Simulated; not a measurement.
{"formula": "AgCu3Se2", "space_group": "C2/m", "property": "relaxed structure and formation energy", "method": {"name": "r²SCAN", "program": "dft", "known_error": "On compounds other than oxides and halides in our tests, it missed measured formation enthalpies by 0.06 eV per atom and volumes by 1.6% on average. Its competing phases and elements may have used any of our builds. Put on one zero, their energies agreed within 0.13 meV per atom in nine of ten, but about one magnetic run in fifty ended in another state."}, "notes": ["A learned potential took the relaxation's first steps, and DFT finished it. No distortion of lower symmetry was looked for, except any that an order of spins or orbitals brings, so the crystal may be unstable against one.", "The hull is built from a list of measured and predicted phases of these elements, in the same method. Most of those were relaxed by a learned potential and then loosely by DFT, which in a few left the potential's cell as it was.", "In our tests the cohesive energies of 22 transition metals missed by 0.4 eV per atom on average, and a compound carries its elements' errors in proportion.", "The states at the Fermi level are averaged over about 0.1 eV.", "A label such as Cu1 counts that element's sites, in the structure's order.", "The formation energy is relative to fcc Ag, fcc Cu and trigonal Se.", "Our list of phases has no other structure of this formula, so none was compared.", "r²SCAN puts Cu's and Ag's filled d levels too high, so such a compound's gap is typically 0.6 to 1.1 eV too narrow, and can close."], "values": {"formation_energy_eV_per_atom": -0.096, "energy_above_hull_meV_per_atom": 64, "cohesive_energy_eV_per_atom": 3.36, "band_gap_eV": 0.0, "states_at_fermi_level_per_eV_per_atom": 0.03, "unenhanced_sommerfeld_coefficient_mJ_per_K2_per_mol_of_atoms": 0.07, "density_g_per_cm3": 7.31, "volume_Å3_per_atom": 17.28, "magnetic_order": "none", "dimensions_of_bonding": 3, "is_polar": false, "nearest_neighbours_Å": {"Cu–Se": 2.35, "Ag–Cu": 2.73}, "neighbours": {"Ag": "3 Cu (1 at 2.73 and 2 at 2.88 Å), 6 Se (2 at 2.89, 2 at 2.98 and 2 at 3.33 Å) and 1 Ag at 2.97 Å [AgSe₆ trigonal prism; 1 more Se at 3.86 Å]", "Cu1": "3 Se (1 at 2.39 and 2 at 2.48 Å), 5 Cu (2 at 2.53, 2 at 2.57 and 1 at 2.77 Å) and 1 Ag at 2.73 Å", "Cu2": "2 Se at 2.35 and 2.50 Å, 6 Cu at 2.53 to 2.77 Å and 2 Ag at 2.88 Å", "Cu3": "4 Se (1 at 2.45, 2 at 2.51 and 1 at 2.61 Å) and 4 Cu (2 at 2.57, 1 at 2.60 and 1 at 2.66 Å) [CuSe₄ tetrahedron, angles 102 to 118°]", "Se1": "4 Cu (1 at 2.35, 1 at 2.39 and 2 at 2.51 Å) and 2 Ag at 2.89 Å", "Se2": "5 Cu at 2.45 to 2.61 Å and 4 Ag (2 at 2.98 and 2 at 3.33 Å)"}, "lowest_mixture_of_other_formulas": [{"formula": "Cu3Se2", "space_group": "P-42_1m", "share_of_atoms": 0.833, "formation_energy_eV_per_atom": -0.191, "structure_is_from": "the Materials Project"}, {"formula": "Ag", "share_of_atoms": 0.167}], "energy_above_that_mixture_meV_per_atom": 64}, "structure": {"cell": {"a": 14.723, "b": 4.075, "c": 8.131, "beta": 121.8}, "sites": [["Ag", "4i", 0.1175, 0, 0.1361], ["Cu", "4i", 0.0916, 0, 0.7785], ["Cu", "4i", 0.3119, 0, 0.0215], ["Cu", "4i", 0.3962, 0, 0.4024], ["Se", "4i", 0.2196, 0, 0.682], ["Se", "4i", 0.4897, 0, 0.7568]], "relaxed_in": "r²SCAN", "before_relaxation": {"source": "a calculated one from the Alexandria database", "space_group": "C2/m", "cell": {"a": 14.769, "b": 4.124, "c": 8.234, "beta": 121.82}, "sites": [["Ag", "4i", 0.1185, 0, 0.133], ["Cu", "4i", 0.0875, 0, 0.7726], ["Cu", "4i", 0.3128, 0, 0.0254], ["Cu", "4i", 0.3958, 0, 0.4037], ["Se", "4i", 0.2206, 0, 0.6861], ["Se", "4i", 0.4866, 0, 0.7549]]}}, "notes_on_the_results": {"notes": ["Through its 6 Se, Ag shares faces with 3 Ag, edges with 2 Ag and 5 Cu, and corners with 18 Cu. Through its 3 Se, Cu1 shares edges with 2 Ag and 2 Cu, and corners with 6 Ag and 7 Cu (Cu–Se–Cu 61 to 110°). Through its 2 Se, Cu2 shares edges with 2 Ag, and corners with 2 Ag and 7 Cu (Cu–Se–Cu 61 to 125°). Through its 4 Se, Cu3 shares edges with 1 Ag and 3 Cu, and corners with 10 Ag and 8 Cu (Cu–Se–Cu 63 to 125°).", "No lower state came from starting with parallel spins.", "It has no gap, as the valence and conduction bands overlap, by at least 0.37 eV."]}, "run_times": {"relaxation_and_ground_state": ["The learned potential PET-MAD, first guess at the structure, which DFT may not use (12 atoms): 11 s on 4 vCPUs (Intel Xeon).", "r²SCAN single point, 2 runs (12 atoms): 18 s (144 k-points, light settings) and 19 s (48 k-points, spin-polarised) on 4 vCPUs (AMD EPYC).", "r²SCAN single point, 3 runs (12 atoms): from 9 s (144 k-points, spin-polarised, light settings) to 18 s (432 k-points) on 16 vCPUs (AMD EPYC), summing to 36 s.", "r²SCAN relaxation (12 atoms, 189 k-points, 7 steps): 25 s on 16 vCPUs (AMD EPYC).", "r²SCAN single point with band energies, 2 runs (12 atoms, 225 k-points): 10 s (bands at 10 k-points) and 28 s (bands at 296 k-points) on 16 vCPUs.", "Together these used 30 vCPU-minutes."]}}